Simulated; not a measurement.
{"formula": "Ca6IrAu2", "space_group": "P2_1/c", "property": "electric field gradients and quadrupole couplings", "method": {"name": "r²SCAN", "program": "dft", "known_error": "These runs use's own PAW data, which differ from the ground state's."}, "notes": ["The gradients are for atoms at rest. Vzz is the tensor's principal value of largest size. A coupling is the size of eQVzz/h, for the isotope's tabulated quadrupole moment Q (Stone, IAEA, INDC(NDS)-0833, 2021). A site's number counts its element's sites in the structure's order.", "Spin–orbit coupling is left out, which can move the gradients at and beside Ir and Au. In our tests it moved some heavy elements' by next to nothing, and Bi's in Bi₂Se₃ by over half."], "caution": "Some of these results are doubtful; see the notes after them.", "values": {"sites": {"Ca1": {"Vzz_1e21_V_per_m2": -2.25, "asymmetry": 0.73, "isotope": "43Ca", "quadrupole_coupling_size_MHz": 2.22, "highest_NQR_line_MHz": 0.449}, "Ca2": {"Vzz_1e21_V_per_m2": -1.42, "asymmetry": 0.63, "isotope": "43Ca", "quadrupole_coupling_size_MHz": 1.4, "highest_NQR_line_MHz": 0.288}, "Ca3": {"Vzz_1e21_V_per_m2": -1.87, "asymmetry": 0.94, "isotope": "43Ca", "quadrupole_coupling_size_MHz": 1.85, "highest_NQR_line_MHz": 0.358}, "Ir": {"Vzz_1e21_V_per_m2": 4.32, "asymmetry": 0.32, "isotope": "191Ir", "quadrupole_coupling_size_MHz": 85.3, "highest_NQR_line_MHz": 43.4}, "Au": {"Vzz_1e21_V_per_m2": 8.02, "asymmetry": 0.84, "Vzz_axis": "towards a neighbouring Ca", "isotope": "197Au", "quadrupole_coupling_size_MHz": 106, "highest_NQR_line_MHz": 58.9}}}, "structure": {"cell": {"a": 6.927, "b": 7.832, "c": 12.154, "beta": 124.48}, "sites": [["Ca", "4e", 0.0941, 0.1871, 0.4363], ["Ca", "4e", 0.2666, 0.6657, 0.4342], ["Ca", "4e", 0.3955, 0.0392, 0.251], ["Ir", "2a", 0, 0, 0], ["Au", "4e", 0.1928, 0.1178, 0.7402]], "relaxed_in": "r²SCAN", "starting_structure": "a calculated one from the Alexandria database"}, "ground_state": {"method": "r²SCAN", "program": "dft", "energy_above_hull_meV_per_atom": 56, "magnetic_order": "none"}, "notes_on_the_results": {"notes": ["By Löwdin's projections in the DFT code, Au's d orbitals hold 9.72 electrons, and dxy + dx²−y² − (dxz + dyz)/2 − dz² is +0.01, with z along the axis of Vzz. These counts move charge from anions to cations, so they compare only between sites with like neighbours, and to about 0.03 electron. A positive imbalance makes Vzz more positive, but uneven p orbitals, which aren't counted, often outweigh it.", "The gradient at Au is less sure than the known error says. Those of linear gold(I) were 11 to 38% too small, and those of square-planar gold(III) up to 1.9 mm/s off, most of all where the measured one is near zero.", "The gradient at Ir is less sure than the known error says.", "At Ca1, Ca2, Ca3 and Ir, a coarser mesh of k-points may change the gradient by up to a quarter, or by 0.04 × 10²¹ V/m² where it is small.", "Where the asymmetry is near 1, Vzz's sign and axis say little."]}, "run_times": {"this_property": ["r²SCAN single point with electric field gradients (18 atoms, 350 k-points): 1.7 min on 16 vCPUs (Intel Xeon).", "r²SCAN single point with electric field gradients on a coarser k-mesh as a check (18 atoms, 168 k-points): 78 s on 4 vCPUs (Intel Xeon).", "r²SCAN single point (18 atoms, 168 k-points): 46 s on 16 vCPUs (Intel Xeon).", "Together these used 45 vCPU-minutes."]}}